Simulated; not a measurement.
{"formula": "CaCuO2", "space_group": "P4/mmm", "property": "altermagnetism and spin splitting", "method": {"name": "r²SCAN", "program": "dft", "known_error": "Its classing of a given order agreed with a second analysis for all 137 antiferromagnets in our tests, so it is as sure as the calculated order and structure."}, "notes": ["These values belong to the calculated collinear order, which may well not be the real one, and another order would have others.", "The remaining notes are on the crystal's structure and ground state.", "A non-collinear magnetic order, of which none was calculated, may be lower.", "r²SCAN can choose the wrong magnetic order, or give one to a crystal that really has none."], "caution": "The crystal's structure or ground state is in some doubt; see the notes after the results.", "structure": {"cell": {"a": 3.833, "c": 3.165}, "sites": [["Ca", "1a", 0, 0, 0], ["Cu", "1d", 0.5, 0.5, 0.5], ["O", "2e", 0, 0.5, 0.5]], "relaxed_in": "r²SCAN", "starting_structure": "a calculated one from the Materials Project"}, "values": {"is_altermagnet": false, "largest_spin_moment_within_a_sphere_μB": 0.47}, "measured": ["Measured: ordered moment 0.51 μB (for Cu)."], "ground_state": {"method": "r²SCAN", "program": "dft", "energy_above_hull_meV_per_atom": 8, "magnetic_order": "antiferromagnetic"}, "notes_on_the_results": {"notes": ["In the calculated order, spins are opposed in all of the Cu–Cu pairs at 3.16 Å and in all at 3.83 Å. The real crystal's pattern can be another.", "It isn't an altermagnet, since a translation takes one spin's atoms to the other's, which makes the two spins' bands the same at every k-point. None of the orders that were searched is one.", "The remaining notes are on the crystal's structure and ground state.", "Learned potentials relaxed some other structures of this formula and put them higher, and DFT didn't calculate them, so one may still be lower.", "Without a U, the gap in r²SCAN of a compound with moments on an open d shell can be several times too narrow."]}}